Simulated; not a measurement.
{"formula": "WMoTeSeS2", "space_group": "P3m1", "property": "plasma frequency and Fermi velocity", "method": {"name": "r²SCAN+rVV10", "program": "The DFT code and BoltzTraP2 26.3.1", "known_error": "In our tests on 28 metals, its plasma frequencies missed the measured ones by 13% in the median and were mostly too high, most of all in the magnets Fe and FeSn, at 1.7 and 2.6 times the measured."}, "notes": ["BoltzTraP2 interpolated the bands from 305 irreducible k-points. The sums over the Fermi surface are at 300 K, without spin–orbit coupling. The plasma frequency is Drude's, unscreened. All electrons are taken to have one mean free path λ, which isn't calculated. Correlations that make electrons heavier are left out."], "caution": "Some of these results are doubtful; see the notes after them.", "values": {"plasma_frequency_eV": 0.54, "rms_fermi_velocity_1e5_m_per_s": 1.89, "resistivity_times_mean_free_path_1e-16_ohm_m2": 357, "lowest_plasma_frequency_eV": 0.0, "highest_plasma_frequency_eV": 0.66, "resistivity_times_mean_free_path_along_best_axis_1e-16_ohm_m2": 238, "resistivity_times_mean_free_path_along_worst_axis_1e-16_ohm_m2": null}, "structure": {"cell": {"a": 3.288, "c": 26.155}, "sites": [["W", "1a", 0, 0, 0], ["W", "1b", "1/3", "2/3", 0.2579], ["Mo", "1a", 0, 0, 0.5145], ["Mo", "1b", "1/3", "2/3", 0.7569], ["Te", "1a", 0, 0, 0.1851], ["Te", "1a", 0, 0, 0.3308], ["Se", "1a", 0, 0, 0.6933], ["Se", "1a", 0, 0, 0.8204], ["S", "1b", "1/3", "2/3", 0.0583], ["S", "1b", "1/3", "2/3", 0.4564], ["S", "1b", "1/3", "2/3", 0.5726], ["S", "1b", "1/3", "2/3", 0.9417]], "relaxed_in": "r²SCAN+rVV10", "starting_structure": "a calculated one from the Alexandria database"}, "ground_state": {"method": "r²SCAN+rVV10", "program": "dft", "energy_above_hull_meV_per_atom": 94, "magnetic_order": "none"}, "notes_on_the_results": {"notes": ["The plasma frequency is 0.66 eV in the ab plane and 0.00 along c, with a root mean square of 0.54. On their own k-mesh, these sums have 0.063 states per eV and atom at the Fermi level.", "The resistivity times λ is 238 × 10⁻¹⁶ Ω m² in the ab plane and over 100000 along c, with a harmonic mean of 357. A product of over 999 isn't given as a value, since it is only rough, and the k-mesh's noise can make it far too low.", "A plasma frequency under 0.2 eV may be mostly the k-mesh's noise.", "In this method it has few carriers, whose number rests on a slight overlap of the bands, so these figures are only rough.", "The remaining notes are on the crystal's structure and ground state.", "The crystal's relaxation moved far from the starting structure.", "Another structure of this formula, one from the Materials Project in space group P3m1 too but with its atoms arranged differently, lies 35 meV per atom below the crystal.", "The ground state's bands, in r²SCAN+rVV10, touch or overlap only slightly, and that functional can close a real gap.", "Spin–orbit coupling takes the ground state's density of states at the Fermi level from 0.06 to 0.08 per eV per atom."]}, "run_times": {"this_property": ["r²SCAN+rVV10 single point with band energies, 5 runs (12 atoms, 225 k-points): from 9 s (bands at 48 k-points) to 46 s (bands at 320 k-points) on 16 vCPUs, summing to 2.0 min.", "BoltzTraP2, band interpolation and Boltzmann transport, 3 runs (12 atoms, 5 bands): from 3 s (48 irreducible k-points) to 4 s (305 irreducible k-points) on 4 vCPUs (AMD EPYC), summing to 11 s.", "Together these used 33 vCPU-minutes."]}}